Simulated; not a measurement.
{"formula": "Sc4CoRh3", "space_group": "Pmmm", "property": "altermagnetism and spin splitting", "method": {"name": "r²SCAN", "program": "dft", "known_error": "Its classing of a given order agreed with a second analysis for all 137 antiferromagnets in our tests, so it is as sure as the calculated order and structure."}, "notes": ["The remaining notes are on the crystal's structure and ground state.", "r²SCAN puts the magnetic metals Cr, Fe and Co too low in energy beside many of their compounds, so one that has been made can seem unstable, most of all where that element is among its competing phases.", "r²SCAN can give a metal moments that are too large, or that the real one lacks, and can choose the wrong order."], "structure": {"cell": {"a": 3.183, "b": 4.527, "c": 9.071}, "sites": [["Sc", "1a", 0, 0, 0], ["Sc", "1c", 0, 0, 0.5], ["Sc", "2r", 0, 0.5, 0.246], ["Co", "1f", 0.5, 0.5, 0], ["Rh", "1h", 0.5, 0.5, 0.5], ["Rh", "2s", 0.5, 0, 0.2499]], "relaxed_in": "r²SCAN", "starting_structure": "a calculated one from the Alexandria database"}, "values": {"is_altermagnet": false, "largest_spin_moment_within_a_sphere_μB": 1.33}, "ground_state": {"method": "r²SCAN", "program": "dft", "energy_above_hull_meV_per_atom": 3, "magnetic_order": "antiferromagnetic"}, "notes_on_the_results": {"notes": ["In the calculated order, spins are parallel out to 3.18 Å, and opposed in all of the Co–Co pairs at 4.53 Å and in all at 5.53 Å. The real crystal's pattern can be another.", "It isn't an altermagnet, since a translation takes one spin's atoms to the other's, which makes the two spins' bands the same at every k-point. None of the orders that were searched is one."]}}